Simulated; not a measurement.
{"formula": "MgZnMn2O6", "space_group": "R3", "property": "orbital make-up of the electronic states", "method": {"name": "r²SCAN+U (U = 1.7 eV on Mn), with Löwdin's projections of the states", "program": "our DFT code", "known_error": "In our tests on eleven compounds of Cr to Ni, VASP's U, which acts on other orbitals than our DFT code's, gave the d states 1 to 9 points more of the valence edge, in one made the lowest empty state another band's, and moved the d states' centre up by up to 0.4 eV and the anion's p down by up to 0.6 in the five where those were compared, while another choice of orbitals often changes a share by 10 to 60% of itself."}, "notes": ["Our DFT code projects the states on free atoms' orbitals, made orthogonal by Löwdin's method, and our own script averages over energy, so counts and shares are approximate.", "A shell's centre is the mean energy of the middle 80% of its filled states, over all its element's atoms, and its marks are the means around their 10% and 90% points. Its count includes its share of the bonds, so a formally empty shell has one too.", "What a shell has below the lowest energy that is counted, as in the 2s bands of N, O and F, is left out, so its count can be short.", "In our tests against measurement (in arXiv:1505.05245 and arXiv:2007.11150), r²SCAN put the d states of Zn and Cd 1.6 to 3.2 eV too high.", "Energies are from the valence-band top, and states are counted down to −12 eV, or −17 for Zn 3d. A shell may have gaps between its marks, so its centre is a mean and needn't be a level. Weight in a distant band can pull a mark far out, and the centre too.", "The U lowers the filled states of the shell that it acts on and raises the empty ones, so these figures depend on its size.", "The shares of the highest filled and the lowest empty state are means over any states that are degenerate with them. Those within 0.3 eV can differ, since a flatter band nearby can outweigh that state.", "The rest of the states lies in shells that aren't named, such as most elements' outer s, or in no orbital, as between the atoms. Most metals' empty p shells aren't projected on, so their neighbours' counts and shares take in part of that weight.", "The remaining notes are on the crystal's structure and ground state.", "In our tests on oxides, the gap in r²SCAN with a U missed measured ones by 0.5 eV on average, and was about as often too wide as too narrow.", "r²SCAN+U can choose the wrong magnetic order, or give one to a crystal that really has none."], "values": {"filled_shells": {"Zn 3d": {"electrons_per_atom": 9.9, "centre_eV": -4.46, "lower_mark_eV": -5.6, "upper_mark_eV": -2.4}, "Mn 3d": {"electrons_per_atom": 4.8, "centre_eV": -3.82, "lower_mark_eV": -6.0, "upper_mark_eV": -1.2}, "O 2p": {"electrons_per_atom": 5.1, "centre_eV": -2.84, "lower_mark_eV": -5.6, "upper_mark_eV": -0.7}}, "shares_within_0.3_eV_of_the_valence_band_top_percent": {"O 2p": 77, "Mn 3d": 14, "Zn 3d": 7, "the rest": 2}, "shares_within_0.3_eV_of_the_conduction_band_bottom_percent": {"Mn 3d": 53, "O 2p": 37, "the rest": 10}, "shares_of_the_highest_filled_state_percent": {"O 2p": 76, "Mn 3d": 16, "Zn 3d": 6, "the rest": 2}, "shares_of_the_lowest_empty_state_percent": {"Mn 3d": 53, "O 2p": 34, "the rest": 12}, "other_spins_edge_below_the_valence_band_top_eV": 0.38, "other_spins_edge_above_the_conduction_band_bottom_eV": 0.7, "top_and_bottom_have_opposite_spins": false}, "structure": {"cell": {"a": 4.949, "c": 13.756}, "sites": [["Mg", "3a", 0, 0, 0], ["Zn", "3a", 0, 0, 0.2746], ["Mn", "3a", 0, 0, 0.4817], ["Mn", "3a", 0, 0, 0.7991], ["O", "9b", 0.0165, 0.644, 0.0646], ["O", "9b", 0.0438, 0.3503, 0.5526]], "relaxed_in": "r²SCAN+U (U = 1.7 eV on Mn)", "starting_structure": "a guess, made by putting other elements into another crystal's structure, and relaxing or resizing it with learned potentials"}, "ground_state": {"method": "r²SCAN+U", "program": "our DFT code", "energy_above_hull_meV_per_atom": 2, "magnetic_order": "ferromagnetic"}, "run_times": {"this_property": ["Our DFT code, r²SCAN+U single point with density of states (10 atoms, 6×6×6 k-mesh, 14×14×14 k-mesh for the density of states, spin-polarised): 43 s on 16 vCPUs (AMD EPYC)."]}}